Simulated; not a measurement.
{"formula": "La4PdZn3", "space_group": "P4/mmm", "property": "Bader charges", "method": {"name": "r²SCAN, with Bader's analysis of the density", "program": "our DFT code", "known_error": "In our tests on over 100 crystals, our DFT code's and VASP's mean charges of an element differed by 0.01 e in the median, and by about 0.3 e at most, in perchlorates, where our DFT code's match a calculation with all the electrons."}, "notes": ["Sites are numbered by element in the order of the structure's list, and are given only where an element's atoms differ by 0.05 e or more.", "A Bader charge is not an oxidation state: in a salt it's usually smaller, and in an alloy it also counts how the atoms share the space.", "Our own script averages the atoms' charges, and gives any maximum of the density on a bond between two like atoms of a non-metal or metalloid to those atoms.", "Electrons between the atoms, as in an electride, count as an atom's unless the density has a maximum there."], "values": {"mean_charges_e": {"La": 1.2, "Pd": -1.48, "Zn": -1.1}, "charges_of_unlike_sites_e": {"La1": 1.27, "La2": 1.12}, "mean_basin_volumes_Å3": {"La": 24.8, "Pd": 28.2, "Zn": 26.9}}, "structure": {"cell": {"a": 3.751, "c": 14.796}, "sites": [["La", "2g", 0, 0, 0.119], ["La", "2g", 0, 0, 0.3739], ["Pd", "1c", 0.5, 0.5, 0], ["Zn", "1d", 0.5, 0.5, 0.5], ["Zn", "2h", 0.5, 0.5, 0.2492]], "relaxed_in": "r²SCAN", "starting_structure": "a calculated one from the Alexandria database"}, "ground_state": {"method": "r²SCAN", "program": "our DFT code", "energy_above_hull_meV_per_atom": 19, "magnetic_order": "none"}, "run_times": {"this_property": ["Our DFT code, r²SCAN single point with Bader charges (8 atoms, 484 k-points): 22 s on 4 vCPUs (AMD EPYC)."]}}